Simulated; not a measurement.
{"formula": "TiCo", "space_group": "Pm-3m", "property": "the elastic constants, and the bulk, shear and Young's moduli, in HSE06+D3", "method": {"name": "small strains in HSE06, starting from the crystal as relaxed in HSE06+D3", "program": "dft", "run_in": "HSE06+D3", "in_general": "The crystal is relaxed in HSE06, with D3 dispersion if its ground state is in HSE06+D3 or has layers, chains or molecules, and strained slightly along each independent direction, in its magnetic order. Each cell's atoms are relaxed on a coarse k-mesh, and r²SCAN's change of stress on a fine one corrects for that, except in magnetic, correlated or nearly gapless insulators. The moduli are Hill's means at 0 K. The DFT code relaxes the crystal and each strained cell's atoms, and gives the stresses. Our own scripts combine them and fit the constants.", "caveats": ["Those differ slightly, which adds to the error of any difference between the runs, and can by itself fail a check."]}, "caution": "Some of these results are doubtful; see the notes after them.", "values": {"bulk_modulus_in_HSE06+D3_in_GPa": 169, "shear_modulus_in_HSE06+D3_in_GPa": 116, "Young's_modulus_in_HSE06+D3_in_GPa": 283}, "structure": {"cell": {"a": 2.963}, "sites": [["Ti", "1a", 0, 0, 0], ["Co", "1b", 0.5, 0.5, 0.5]], "relaxed_in": "HSE06+D3", "starting_structure": "a calculated one from the Materials Project"}, "notes_on_the_results": {"notes": ["The DFT code strained the relaxed crystal in HSE06+D3. Its largest moment is 1.70 μB. Its stresses are corrected for a coarse k-mesh by runs of r²SCAN+rVV10. r²SCAN+rVV10 has next to no gap there, so a second coarse mesh checks that correction. HSE06 is poor for d metals. In a magnetic alloy or element, HSE06+D3 has several states of the d orbitals, and one of lower symmetry may lie below this one. In our tests in HSE06 one did in four of eight such metals, by 0.04 to 0.21 eV per atom.", "Elastic constants in GPa (atoms relaxed under strains of about 2%): C₁₁ = 303, C₁₂ = 102, C₄₄ = 128.", "A polycrystal, by Hill's mean: bulk modulus 169 GPa, shear modulus 116 GPa, Young's modulus 283 GPa, Poisson's ratio 0.22.", "With 2,916 k-points on the coarse mesh in place of 2,197, the bulk and shear moduli are 169 and 117 GPa, and single strains' stiffnesses move by up to 4%.", "Held at HSE06+D3's lattice and not its own, and with its atoms relaxed, r²SCAN+rVV10 gives a bulk modulus of 177 GPa and a shear modulus of 93.4 GPa."], "on_the_method": {"caveats": ["The DFT code strained the relaxed crystal in HSE06+D3. Its largest moment is 1.70 μB. Its stresses are corrected for a coarse k-mesh by runs of r²SCAN+rVV10.", "With 2,916 k-points on the coarse mesh in place of 2,197, the bulk and shear moduli are 169 and 117 GPa, and single strains' stiffnesses move by up to 4%.", "r²SCAN+rVV10 has next to no gap there, so a second coarse mesh checks that correction. HSE06 is poor for d metals. In a magnetic alloy or element, HSE06+D3 has several states of the d orbitals, and one of lower symmetry may lie below this one. In our tests in HSE06 one did in four of eight such metals, by 0.04 to 0.21 eV per atom."]}}, "run_times": {"this_calculation": ["r²SCAN+rVV10 relaxation in a fixed cell for the elastic constants, 3 runs (2 atoms, 28×28×28 k-mesh, spin-polarised, 1 step): 11 to 79 s each on 16 vCPUs, summing to 2.6 min.", "HSE06+D3 relaxation in a fixed cell for the elastic constants, 3 runs (2 atoms, 13×13×13 k-mesh, spin-polarised, 1 step): 2.1 to 7.6 min each on 16 vCPUs, summing to 14 min.", "r²SCAN+rVV10 single point for the elastic constants, 5 runs (2 atoms, spin-polarised): from 10 s (13×13×13 k-mesh) to 22 s (2,916 k-points) on 4 vCPUs (Intel Xeon), summing to 92 s.", "r²SCAN+rVV10 single point for the elastic constants (2 atoms, 28×28×28 k-mesh, spin-polarised): 55 s on 4 vCPUs (Intel Xeon).", "r²SCAN+rVV10 single point for the elastic constants, 2 runs (2 atoms, 28×28×28 k-mesh, spin-polarised): 58 s to 1.8 min each on 16 vCPUs (Intel Xeon).", "HSE06+D3 single point for the elastic constants, 2 runs (2 atoms, 2,916 k-points, spin-polarised): 15 to 17 min each on 16 vCPUs.", "Together these used 14 vCPU-hours."]}}